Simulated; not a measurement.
{"formula": "MgHfCu2", "space_group": "P4/mmm", "property": "electric field gradients and quadrupole couplings", "method": {"name": "r²SCAN", "program": "dft", "known_error": "In our tests on 74 crystals, none a known magnet or with a U, 83 quadrupole couplings lay typically 10% from the measured ones, but small ones can be far off, and in four salts with nearly degenerate d orbitals Fe's Mössbauer splittings were mostly 1.6 to 3 times too large."}, "notes": ["The gradients are for atoms at rest. Vzz is the tensor's principal value of largest size. A coupling is the size of eQVzz/h, for the isotope's tabulated quadrupole moment Q (Stone, IAEA, INDC(NDS)-0833, 2021).", "Spin–orbit coupling is left out, which can move the gradients at and beside Hf. In our tests it moved some heavy elements' by next to nothing, and Bi's in Bi₂Se₃ by over half.", "The gradients are those of the magnetic state, whose order, uneven filling of the orbitals or slight distortion can give a site a gradient or an asymmetry that the structure's symmetry forbids. Where it makes a site's atoms differ, the largest is given. An NQR line leaves out the hyperfine field of that order, which would split it."], "caution": "Some of these results are doubtful; see the notes after them.", "values": {"sites": {"Mg": {"Vzz_1e21_V_per_m2": -1.0, "asymmetry": 0.0, "isotope": "25Mg", "quadrupole_coupling_size_MHz": 4.83, "highest_NQR_line_MHz": 1.45}, "Hf": {"Vzz_1e21_V_per_m2": 6.47, "asymmetry": 0.0, "isotope": "177Hf", "quadrupole_coupling_size_MHz": 527, "highest_NQR_line_MHz": 113}, "Cu": {"Vzz_1e21_V_per_m2": 0.45, "asymmetry": 0.0, "Vzz_axis": "along c", "isotope": "63Cu", "quadrupole_coupling_size_MHz": 2.37, "highest_NQR_line_MHz": 1.19}}}, "structure": {"cell": {"a": 3.174, "c": 6.444}, "sites": [["Mg", "1a", 0, 0, 0], ["Hf", "1b", 0, 0, 0.5], ["Cu", "2h", 0.5, 0.5, 0.2568]], "relaxed_in": "r²SCAN", "starting_structure": "a calculated one from the Open Quantum Materials Database"}, "ground_state": {"method": "r²SCAN", "program": "dft", "energy_above_hull_meV_per_atom": 65, "magnetic_order": "ferromagnetic", "kind_of_order_is_decided_in_this_method": false}, "notes_on_the_results": {"notes": ["By Löwdin's projections, Cu's d orbitals hold 9.72 electrons, and dxy + dx²−y² − (dxz + dyz)/2 − dz² is −0.01, with z along the axis of Vzz. These counts move charge from anions to cations, so they compare only between sites with like neighbours, and to about 0.03 electron. A positive imbalance makes Vzz more positive, but uneven p orbitals, which aren't counted, often outweigh it.", "At Mg and Hf, a coarser mesh of k-points may change the gradient by up to a quarter, or by 0.04 × 10²¹ V/m² where it is small.", "The remaining notes are on the crystal's structure and ground state.", "Another structure of this formula, one built by analogy with a form of HfCu₂Zn, in space group Fm-3m, lies 57 meV per atom below the crystal.", "The magnetic order is undecided, since a rougher run with opposed spins, which are slight within the atomic spheres, ended near or below parallel spins and wasn't followed up. DFT often gives a metal weak moments that the real one lacks, so this one's may not be real."]}, "run_times": {"this_property": ["r²SCAN single point with electric field gradients, 2 runs (4 atoms, spin-polarised): 42 s (5,832 k-points) and 91 s (15,000 k-points) on 16 vCPUs (Intel Xeon).", "r²SCAN single point (4 atoms, 3,150 k-points, spin-polarised): 2.1 min on 4 vCPUs (Intel Xeon).", "Together these used 44 vCPU-minutes."]}}